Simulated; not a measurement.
{"formula": "TiPt9Ga2", "space_group": "P4/mmm", "property": "Bader charges", "method": {"name": "r²SCAN, with Bader's analysis of the density", "program": "our DFT code", "known_error": "In our tests on over 100 crystals, our DFT code's and VASP's mean charges of an element differed by 0.01 e in the median, and by about 0.3 e at most, in perchlorates, where our DFT code's match a calculation with all the electrons."}, "notes": ["Sites are numbered by element in the order of the structure's list, and are given only where an element's atoms differ by 0.05 e or more.", "A Bader charge is not an oxidation state: in a salt it's usually smaller, and in an alloy it also counts how the atoms share the space.", "Our own script averages the atoms' charges, and gives any maximum of the density on a bond between two like atoms of a non-metal or metalloid to those atoms.", "Electrons between the atoms, as in an electride, count as an atom's unless the density has a maximum there.", "The values leave out spin–orbit coupling."], "structure": {"cell": {"a": 3.914, "c": 11.726}, "sites": [["Ti", "1a", 0, 0, 0], ["Pt", "1c", 0.5, 0.5, 0], ["Pt", "2e", 0, 0.5, 0.5], ["Pt", "2h", 0.5, 0.5, 0.3321], ["Pt", "4i", 0, 0.5, 0.1636], ["Ga", "2g", 0, 0, 0.3373]], "relaxed_in": "r²SCAN", "starting_structure": "a calculated one from the Alexandria database"}, "values": {"mean_charges_e": {"Ti": 1.71, "Pt": -0.41, "Ga": 0.97}, "charges_of_unlike_sites_e": {"Pt1": -0.49, "Pt2": -0.36, "Pt3": -0.36, "Pt4": -0.43}, "mean_basin_volumes_Å3": {"Ti": 8.6, "Pt": 16.7, "Ga": 10.4}}, "ground_state": {"method": "r²SCAN", "program": "our DFT code", "energy_above_hull_meV_per_atom": 1, "magnetic_order": "none"}, "run_times": {"this_property": ["Our DFT code, r²SCAN single point with Bader charges (12 atoms, 486 k-points): 38 s on 4 vCPUs (AMD EPYC)."]}}